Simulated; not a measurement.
{"formula": "Ba4Mn3HfO12", "space_group": "R-3m", "property": "relaxed structure and formation energy", "method": {"name": "r²SCAN+U (U = 1.7 eV on Mn)", "program": "dft", "known_error": "On oxides and halides with a U in our tests, it missed measured formation enthalpies by 0.03 eV per atom and volumes by 1% on average. Its competing phases and elements may have used any of our builds. Put on one zero, their energies agreed within 0.13 meV per atom in nine of ten, but about one magnetic run in fifty ended in another state."}, "notes": ["A learned potential took the relaxation's first steps, and DFT finished it. No distortion of lower symmetry was looked for, except any that an order of spins or orbitals brings, so the crystal may be unstable against one.", "The values with spin–orbit coupling rest on a further run, with no atom moved and the spins started along c. All the others leave it out.", "The hull is built from a list of measured and predicted phases of these elements, in the same method. Most of those were relaxed by a learned potential and then loosely by DFT, which in a few left the potential's cell as it was.", "The energies of the metals with a U, and of O₂, F₂ and Cl₂, each have a shift that is fitted to measured formation enthalpies.", "A label such as Ba1 counts that element's sites, in the structure's order.", "The formation energy is relative to bcc Ba, Mn's fitted energy, hcp Hf and O₂'s fitted energy.", "Our list of phases has no other structure of this formula, so none was compared.", "Its gap is called direct or indirect in the zone of the magnetic cell, which is twice as large as the crystal's primitive cell and folds its bands.", "In our tests on oxides, the gap in r²SCAN with a U missed measured ones by 0.5 eV on average, and was about as often too wide as too narrow.", "r²SCAN+U can choose the wrong magnetic order, or give one to a crystal that really has none."], "structure": {"cell": {"a": 5.732, "c": 28.128}, "sites": [["Ba", "6c", 0, 0, 0.2145], ["Ba", "6c", 0, 0, 0.3708], ["Mn", "3a", 0, 0, 0], ["Mn", "6c", 0, 0, 0.0889], ["Hf", "3b", 0, 0, 0.5], ["O", "18h", 0.1466, 0.8534, 0.9568], ["O", "18h", 0.1614, 0.8386, 0.1247]], "relaxed_in": "r²SCAN+U (U = 1.7 eV on Mn)", "before_relaxation": {"source": "a guess, made by putting other elements into another crystal's structure, and relaxing or resizing it with learned potentials", "space_group": "R-3m", "cell": {"a": 5.715, "c": 28.079}, "sites": [["Ba", "6c", 0, 0, 0.2148], ["Ba", "6c", 0, 0, 0.3707], ["Mn", "3a", 0, 0, 0], ["Mn", "6c", 0, 0, 0.0895], ["Hf", "3b", 0, 0, 0.5], ["O", "18h", 0.1468, 0.8532, 0.9567], ["O", "18h", 0.1617, 0.8383, 0.1248]]}}, "values": {"formation_energy_eV_per_atom": -2.86, "energy_above_hull_meV_per_atom": 0, "band_gap_eV": 2.71, "gap_is_direct": false, "least_direct_gap_eV": 2.77, "density_g_per_cm3": 6.75, "volume_Å3_per_atom": 13.34, "magnetic_order": "antiferromagnetic", "kind_of_order_is_decided_in_this_method": true, "net_moment_μB_per_formula_unit": 0.0, "formation_energy_with_spin_orbit_eV_per_atom": -2.859, "band_gap_with_spin_orbit_eV": 2.7, "dimensions_of_bonding": 3, "is_polar": false, "nearest_neighbours_Å": {"Mn–O": 1.89, "Hf–O": 2.08, "Ba–O": 2.82}, "neighbours": {"Ba1": "12 O (3 at 2.82, 6 at 2.87 and 3 at 2.99 Å) [BaO₁₂ cuboctahedron]", "Ba2": "12 O (6 at 2.88, 3 at 2.93 and 3 at 2.99 Å) [BaO₁₂ anticuboctahedron]", "Mn1 and Mn2": "6 O at 1.89 to 1.94 Å [MnO₆ octahedron, angles 81 to 97°]", "Hf": "6 O at 2.08 Å [HfO₆ octahedron]", "O1": "2 Mn at 1.90 and 1.94 Å (81° apart) and 4 Ba (1 at 2.82, 2 at 2.88 and 1 at 2.93 Å)", "O2": "1 Mn at 1.89 Å, 1 Hf at 2.08 Å (Mn–O–Hf 177°) and 4 Ba (2 at 2.87 and 2 at 2.99 Å)"}, "shortest_distances_of_other_pairs_Å": {"Mn–Mn": 2.5, "Ba–Mn": 3.41, "Ba–Hf": 3.57, "Ba–Ba": 3.92, "Mn–Hf": 3.97}, "lowest_mixture_of_other_formulas": [{"formula": "Ba3Mn2HfO9", "space_group": "P6_3/mmc", "share_of_atoms": 0.75, "formation_energy_eV_per_atom": -2.955, "structure_is_by_analogy": true}, {"formula": "BaMnO3", "space_group": "P6_3mc", "share_of_atoms": 0.25, "formation_energy_eV_per_atom": -2.539, "structure_is_from": "the Materials Project"}], "energy_above_that_mixture_meV_per_atom": -9}, "notes_on_the_results": {"notes": ["Through its 12 O, Ba1 shares faces with 7 Ba, 4 Mn and 3 Hf, and corners with 9 Ba and 3 Mn. Through its 12 O, Ba2 shares faces with 7 Ba, 6 Mn and 1 Hf, and corners with 9 Ba and 3 Mn. Through its 6 O, Mn1 shares faces with 6 Ba and 2 Mn, and corners with 6 Ba. Through its 6 O, Mn2 shares faces with 7 Ba and 1 Mn, and corners with 3 Ba and 3 Hf. Through its 6 O, Hf shares faces with 8 Ba, and corners with 6 Mn.", "The relaxed crystal is itself among the listed phases, one built by analogy with a form of Ba₄CeMn₃O₁₂.", "Occupations of the d shells' natural orbitals, out of 1 for each spin, with U = 1.7 eV on Mn: Mn1, majority 0.99 × 3, 0.49 × 2 and minority 0.34 × 2, 0.14 × 3; Mn2, majority 0.99 × 3, 0.48 × 2 and minority 0.32 × 2, 0.14 × 3."]}, "run_times": {"relaxation_and_ground_state": ["The learned potential PET-OMat, first guess at the structure, which DFT may not use (20 atoms): 17 s on 4 vCPUs (Intel Xeon).", "r²SCAN+U single point, 8 runs: from 12 s (20 atoms, 32 k-points, light settings) to 36 s (40 atoms, 16 k-points, spin-polarised, light settings) on 4 vCPUs (AMD EPYC), summing to 2.7 min.", "r²SCAN+U single point, 7 runs (spin-polarised): from 13 s (40 atoms, 16 k-points, light settings) to 36 s (40 atoms, 100 k-points) on 16 vCPUs (AMD EPYC), summing to 2.2 min.", "r²SCAN+U relaxation, 3 runs (spin-polarised): from 15 s (20 atoms, 32 k-points, 6 steps) to 32 s (40 atoms, 16 k-points, 6 steps) on 16 vCPUs (AMD EPYC), summing to 62 s.", "r²SCAN+U single point with band energies, 3 runs (40 atoms, spin-polarised): from 19 s (16 k-points, bands at 10 k-points) to 41 s (100 k-points, bands at 22 k-points) on 16 vCPUs (AMD EPYC), summing to 95 s.", "r²SCAN+U+SOC single point with band energies (40 atoms, 16 k-points, bands at 10 k-points): 3.8 min on 16 vCPUs (AMD EPYC).", "Together these used 2.5 vCPU-hours."]}}